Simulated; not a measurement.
{"formula": "NaGd2F7", "space_group": "R-3m", "property": "Mössbauer parameters", "of": {"nucleus": "155Gd"}, "method": {"name": "r²SCAN", "program": "dft", "known_error": "In our tests its isomer shifts missed 17 measured ones by 0.02 mm/s on average, of a range of 0.7."}, "notes": ["The parameters are for atoms at rest. Velocities are for the γ ray of 86.5 keV. The coupling is eQVzz, for the ground level's tabulated quadrupole moment Q of +1270 mb (Stone, IAEA, INDC(NDS)-0833, 2021).", "The isomer shift is against a source in SmPd₃, from the density at the nucleus by a straight line that is fitted to the measured shifts of 17 sites. Thirteen of those sites are in closely related silicides, and none is in an oxide. In our tests on three metals, Vzz was 0.4 to 1.6 times the measured one.", "Spin–orbit coupling is left out, which can move the gradients at and beside Gd. In our tests it moved some heavy elements' by next to nothing, and Bi's in Bi₂Se₃ by over half.", "The gradients are those of the magnetic state, whose order, uneven filling of the orbitals or slight distortion can give a site a gradient or an asymmetry that the structure's symmetry forbids.", "The remaining notes are on the crystal's structure and ground state.", "The gap of a halide in r²SCAN is typically 25 to 35% too narrow, by our tests.", "r²SCAN can choose the wrong magnetic order, or give one to a crystal that really has none."], "caution": "The crystal's structure or ground state is in some doubt; see the notes after the results.", "structure": {"cell": {"a": 3.993, "c": 31.982}, "sites": [["Na", "3a", 0, 0, 0], ["Gd", "6c", 0, 0, 0.4301], ["F", "3b", 0, 0, 0.5], ["F", "6c", 0, 0, 0.0794], ["F", "6c", 0, 0, 0.2217], ["F", "6c", 0, 0, 0.3624]], "relaxed_in": "r²SCAN", "starting_structure": "a calculated one, made by putting other elements into a structure from the Materials Project or the Crystallography Open Database and relaxing it with the learned potential PET-OMat"}, "values": {"sites": {"Gd": {"isomer_shift_mm_per_s": 0.61, "quadrupole_coupling_mm_per_s": -7.19, "Vzz_1e21_V_per_m2": -16.3, "asymmetry": 0, "Vzz_axis": "along c (towards a neighbouring F)"}}}, "ground_state": {"method": "r²SCAN", "program": "dft", "energy_above_hull_meV_per_atom": 78, "magnetic_order": "antiferromagnetic", "kind_of_order_is_decided_in_this_method": false}, "notes_on_the_results": {"notes": ["No hyperfine field is given, since in our tests at Eu and Gd its contact part was 3 to 8 times the whole measured field.", "The remaining notes are on the crystal's structure and ground state.", "The magnetic order is undecided, since the lowest states are too close to rank with confidence.", "The gap depends on the order: in r²SCAN and on the same k-points, another state, with a net moment of 14.0 μB per formula unit, has a gap that is 0.15 eV narrower."]}, "run_times": {"this_property": ["r²SCAN single point with electric field gradients (10 atoms, 338 k-points, spin-polarised): 89 s on 4 vCPUs (Intel Xeon)."]}}